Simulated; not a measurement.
{"formula": "Mg3ZnO4", "space_group": "P4/mmm", "property": "elastic stiffness", "method": {"name": "r²SCAN, from the stresses under strains of about 1% with the atoms relaxed, at 0 K", "program": "dft", "known_error": "In our tests of r²SCAN on semiconductors and insulators without moments, the bulk modulus was typically 6% from the measured one (167 crystals), and the shear modulus 4%, mostly too high (57)."}, "notes": ["The constants are the independent ones, in Voigt's notation, with x along a and y in the plane of a and b.", "The first three moduli are a polycrystal's, as Hill's means of Reuss's and Voigt's bounds, and they give the sound speeds and the Debye temperature. The hydrostatic bulk modulus is a single crystal's, in the limit of zero pressure. The minimum conductivity is Cahill's estimate of what vibrations alone would carry in the same solid fully disordered, at high temperature, and isn't the crystal's.", "An elastically stable crystal can still have unstable vibrations.", "The remaining notes are on the crystal's structure and ground state.", "The gap in r²SCAN is typically 20 to 30% too narrow, by our tests."], "structure": {"cell": {"a": 2.987, "c": 8.439}, "sites": [["Mg", "1a", 0, 0, 0], ["Mg", "2h", 0.5, 0.5, 0.2505], ["Zn", "1b", 0, 0, 0.5], ["O", "1c", 0.5, 0.5, 0], ["O", "1d", 0.5, 0.5, 0.5], ["O", "2g", 0, 0, 0.2476]], "relaxed_in": "r²SCAN", "starting_structure": "a calculated one from the Alexandria database"}, "values": {"bulk_modulus_GPa": 173, "shear_modulus_GPa": 118, "young_modulus_GPa": 288, "poisson_ratio": 0.22, "elastically_stable": true, "elastic_constants_GPa": {"C11": 343, "C12": 63.0, "C13": 112, "C33": 299, "C44": 138, "C66": 91.7}, "density_g_per_cm3": 4.46, "hydrostatic_bulk_modulus_GPa": 173, "bulk_modulus_bounds_GPa": [173, 173], "shear_modulus_bounds_GPa": [115, 120], "universal_anisotropy_index": 0.2, "bulk_over_shear_modulus": 1.47, "young_moduli_along_x_y_z_GPa": [300, 300, 237], "linear_compressibilities_along_x_y_z_per_TPa": [1.94, 1.94, 1.9], "longitudinal_sound_speed_km_per_s": 8.6, "transverse_sound_speed_km_per_s": 5.14, "mean_sound_speed_km_per_s": 5.68, "debye_temperature_K": 802, "minimum_lattice_thermal_conductivity_W_per_m_K": 2.4}, "ground_state": {"method": "r²SCAN", "program": "dft", "energy_above_hull_meV_per_atom": 24, "magnetic_order": "none"}, "run_times": {"this_property": ["r²SCAN relaxation in a fixed cell for the elastic constants, 2 runs (8 atoms, 256 k-points): 5 s (3 steps) and 6 s (4 steps) on 16 vCPUs (AMD EPYC).", "r²SCAN relaxation in a fixed cell for the elastic constants, 2 runs (8 atoms, 256 k-points, 3 steps): 9 s each on 4 vCPUs (AMD EPYC).", "Together these used 4.1 vCPU-minutes."]}}